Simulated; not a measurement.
{"formula": "Mg3Fe4V6O24", "space_group": "P-1", "property": "band gap", "method": {"name": "HSE06, without phonons or spin–orbit coupling", "program": "dft", "known_error": "In our tests on 44 magnetic insulators of 3d metals, HSE06 missed the measured gap, mostly an edge of absorption, by 0.7 eV on average, and was usually too wide."}, "notes": ["HSE06's band edges were sought on its k-mesh, at points where the ground state's bands lie at or near their edges, and where its own levels pointed to a narrower gap. So a place that symmetry doesn't fix is usually taken from those bands, and is only rough.", "Excitations within a partly filled d shell can absorb light far below this gap.", "Coordinates of k are in the reciprocal axes of the conventional cell.", "The remaining notes are on the crystal's structure and ground state.", "r²SCAN+U can choose the wrong magnetic order, or give one to a crystal that really has none."], "structure": {"cell": {"a": 6.657, "b": 8.053, "c": 9.738, "alpha": 105.12, "beta": 106.13, "gamma": 101.99}, "sites": [["Mg", "1a", 0, 0, 0], ["Mg", "2i", 0.2784, 0.7967, 0.2902], ["Fe", "2i", 0.0495, 0.7133, 0.5168], ["Fe", "2i", 0.3804, 0.4552, 0.1107], ["V", "2i", 0.0997, 0.5916, 0.8322], ["V", "2i", 0.225, 0.1559, 0.7739], ["V", "2i", 0.3953, 0.2271, 0.3707], ["O", "2i", 0.0123, 0.2142, 0.6666], ["O", "2i", 0.0692, 0.5518, 0.6421], ["O", "2i", 0.1194, 0.8017, 0.9141], ["O", "2i", 0.1313, 0.5357, 0.1527], ["O", "2i", 0.1866, 0.9384, 0.6922], ["O", "2i", 0.219, 0.1997, 0.9583], ["O", "2i", 0.2325, 0.2796, 0.4689], ["O", "2i", 0.2584, 0.0184, 0.2349], ["O", "2i", 0.332, 0.5361, 0.9225], ["O", "2i", 0.3589, 0.7692, 0.4995], ["O", "2i", 0.4425, 0.3753, 0.2789], ["O", "2i", 0.473, 0.2684, 0.7719]], "relaxed_in": "r²SCAN+U (U = 2.5 eV on Fe and 1 eV on V)", "starting_structure": "a calculated one from the Materials Project"}, "values": {"band_gap_eV": 3.69, "gap_type": "indirect, but nearly direct", "valence_top_at": "zone-boundary point k = (0.5, 0, −0.5)", "conduction_bottom_at": "near k = (−0.36, 0.33, 0.44)", "least_direct_gap_eV": 3.71, "least_direct_gap_at": "zone-boundary point k = (0.5, 0, −0.5)", "sizes_of_the_largest_moments_within_atomic_spheres_μB": {"Fe": 4.0}}, "ground_state": {"method": "r²SCAN+U", "program": "dft", "energy_above_hull_meV_per_atom": 2, "band_gap_eV": 2.67, "magnetic_order": "antiferromagnetic"}, "run_times": {"this_property": ["HSE06 single point with band energies (37 atoms, 18 k-points, bands at 2 k-points, spin-polarised): 2.7 min on 16 vCPUs (AMD EPYC)."]}}